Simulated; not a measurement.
{"what": "Modifying a surface, as before an etch: added HCl, on bare α-Al₂O₃(1-102)", "coverage": "5 HCl molecules in the cell, which is 4.1 per nm², or 1 for each (1×1) cell of the unreconstructed face", "series": "The coverage changes, through 1, 2, 5, 8, 10 and 15 in the cell.", "method": "Plane-wave PAW DFT in our DFT code, with a smooth cutoff centred on 570 eV, a Γ-centred 2×2 mesh, a dipole correction, and Gaussian smearing of 0.02 eV, extrapolated to zero. Slabs and gases were relaxed in r²SCAN+rVV10. RPBE, rev-vdW-DF2 and HSE06 are single points on the r²SCAN+rVV10 structures and lattice, and of those only rev-vdW-DF2 has dispersion. The cell keeps the untreated lattice, so a modified layer can be strained. Energies have no zero-point, thermal or spin–orbit terms, and none is a barrier. Each slab's energy had a search for lower electronic states, spin-polarised ones included (a lighter one in HSE06). Each gas is the lowest of a few shapes, in each functional's own lowest spin, which needn't be the measured ground state.", "starting_surface": "Al₆₀O₉₀, over 121.7 Å². The slab was cut from the bulk crystal, with 3 layers of five planes, of which the lowest is held. Its back is bare and relaxed.", "search": "Basin hopping with short anneals, on the learned potentials PET-MAD-XS and PET-MAD-S (1.6), which have no spin, tried 16,638 structures, with the added atoms on the surface, in its bonds and beneath it. The lowest structures with other added elements were also tried here, first on a learned potential. The surface's own atoms could move, but none was added or lost. A structure didn't count if a molecule had come off (but for a hydride that hydrogen bonds hold), if two like added atoms had bonded, if one lay among the held atoms, or if it stood over 6 Å above the starting top. DFT calculated 16 of them and relaxed 7, with PET-MAD-S choosing the optimiser's steps. The lowest in this cell needn't be the real surface's form, nor one that it can reach.", "known_errors": "This surface's values haven't been checked against measurements. On elemental metals, r²SCAN+rVV10 overbound 14 measured adatoms by a mean 12% of their bonds (0.41 eV), and RPBE erred by 5%. Against nine measured enthalpies of reactions among main-group gases, the bare electronic energies were off by a mean 2% (0.16 eV) in r²SCAN+rVV10, 8% in RPBE, 5% in rev-vdW-DF2 and 2% in HSE06. Against four of tungsten's fluorides, which also lack spin–orbit coupling, r²SCAN+rVV10 overbound by a mean 7% (0.9 eV). Removal energies haven't been checked against measurements, and aren't etch rates. They can jump by several eV between coverages, with how well the hole heals. Of about 1,600 whose remaining atoms another calculation also reached, a fifth were over 10% lower with the rest in its lowest known form. RPBE's removal energies can be far below the others'. In one test each on Si, TiN and HfO₂, relaxing the slabs in RPBE at its own volume raised them by 1, 5 and 19% (up to 0.65 eV), which closed under a fifth of that difference. A second search, twice as hard and from another seed, ended over 0.05 eV a cell above or below the first in 3 of 78 plain overlayers, and in 33 of 76 rebuilt layers. Those 33 differed by a median 3% of the mean reaction energy (0.04 eV), and four by over 10%. On the same structures and one k-point, VASP differed from our DFT code by a mean 0.7% in both 173 reaction energies (0.01 eV) and 100 removal energies (0.03 eV).", "lowest_structure_in_r²SCAN+rVV10": "The added atoms lie on the surface, and break none of its back bonds. Still whole: 0 of the 5 HCl.", "reaction_energies_eV (negative is downhill)": [{"reaction": "HCl(g) → HCl(surface, split or whole)", "mean_from_the_starting_surface": {"r²SCAN+rVV10": -2.04, "RPBE": -1.38, "rev-vdW-DF2": -1.86, "HSE06": -1.74}, "methods_on_its_sign": "they agree", "mean_from_2_to_5_in_the_cell": {"r²SCAN+rVV10": -2.03, "RPBE": -1.34, "rev-vdW-DF2": -1.85, "HSE06": -1.71}}], "taking_off_an_atom": {"about": "The energy to take one atom of the surface into the gas, alone or with ligands from within 5 Å. PET-MAD-S ranked up to 12 unlike atoms that have enough within that reach, mostly with only their own and the nearest others, and DFT relaxed what the easiest of those left behind. That had no further search, so each value is an upper bound on its reaction's energy in this cell. A lone atom was taken from a modified site. Bonds and moves are net changes, since a like atom can drop into the hole. Only these products were tried.", "from_this_surface": [{"leaves_as": "AlCl₃(g)", "its_unpaired_electrons_in_r²SCAN+rVV10": 0, "energy_eV": {"r²SCAN+rVV10": 6.5, "RPBE": 4.37, "rev-vdW-DF2": 6.04, "HSE06": 5.46}, "methods_on_the_sign": "they agree", "bonds_cut": {"Al–O": 5, "Al–Cl": 3}, "net_bonds_gained_by_the_rest": {"Al–O": -1}, "its_ligands": "It had none of its 3 ligands, and took 3 from other atoms.", "atoms_tried": 1, "largest_move_of_the_rest_Å": 1.64}, {"leaves_as": "H₂O(g)", "its_unpaired_electrons_in_r²SCAN+rVV10": 0, "energy_eV": {"r²SCAN+rVV10": 3.21, "RPBE": 2.29, "rev-vdW-DF2": 2.94, "HSE06": 2.83}, "methods_on_the_sign": "they agree", "bonds_cut": {"Al–O": 3, "O–H": 1}, "net_bonds_gained_by_the_rest": {"Al–Cl": 1}, "its_ligands": "It had 1 of its 2 ligands, and took 1 from other atoms.", "atoms_tried": 4, "largest_move_of_the_rest_Å": 2.61}]}, "the_modified_layer": {"about": "All in r²SCAN+rVV10, as means over each group. For the surface's own atoms, two numbers are the values before and after the modification. Bonds are judged by distance. A back bond joins two of the starting surface's atoms, other than H and terminal groups, and counts as broken once it's 25% longer or another atom has gone into it. ICOHP (more negative for a stronger covalent bond, and not a bond energy) and the bond order ICOBI come from our DFT code's own, still provisional projection, and compare only between bonds of the same elements. Bader's charges are left out where their basins are in doubt. Löwdin's depend on the projection, and show only trends.", "added_atoms": [{"atoms": "5 Cl, bonded to 1 Al", "height_over_those_Å": 2.01, "Bader_charge_e": -0.8, "Löwdin_charge_e": -0.32, "Cl–Al": {"length_Å": 2.209, "ICOHP_eV": -6.39, "ICOBI": 0.69}}, {"atoms": "5 H, bonded to 1 O", "height_over_those_Å": 0.75, "Bader_charge_e": 0.62, "Löwdin_charge_e": 0.38, "H–O": {"length_Å": 0.995, "ICOHP_eV": -8.57, "ICOBI": 0.69}}], "lowest_and_highest_added_atom_over_the_starting_top_Å": [0.82, 1.86], "mean_distance_to_the_nearest_like_added_atom_Å": {"Cl": 4.75, "H": 4.75}, "the_surface's_atoms": [{"atoms": "5 Al, bonded to 1 Cl of the added atoms", "rise_Å": 0.26, "Bader_charge_e": [2.58, 2.58], "change_of_Löwdin_charge_e": -0.17, "back_bonds_an_atom": {"before": 5.0, "kept": 5.0}, "kept_back_bonds": {"to": "O", "length_Å": [1.869, 1.953], "ICOHP_eV": [-5.0, -4.18], "ICOBI": [0.459, 0.37]}}, {"atoms": "5 O, bonded to 1 H of the added atoms", "rise_Å": 0.07, "Bader_charge_e": [-1.7, -1.55], "change_of_Löwdin_charge_e": 0.16, "back_bonds_an_atom": {"before": 3.0, "kept": 3.0}, "kept_back_bonds": {"to": "Al", "length_Å": [1.845, 1.955], "ICOHP_eV": [-5.51, -4.09], "ICOBI": [0.502, 0.351]}}], "broken_back_bonds_in_the_cell": 0}, "levels_eV": {"about": "The edges are the highest filled and lowest empty levels on the mesh, from the vacuum over the top face. The whole slab's are often states of its untreated back, so the upper half's take only levels with a third or more of their weight above about the starting slab's middle, and can jump by 1 eV or more as a level crosses that share. They are a thin slab's, which may be surface states, and aren't the bulk's ionisation energy or electron affinity.", "edges": {"r²SCAN+rVV10": {"before": {"whole_slab": [-6.56, -1.76], "upper_half": [-6.56, -1.76]}, "after": {"whole_slab": [-8.39, -3.52], "upper_half": [-8.42, -2.79]}}, "HSE06": {"before": {"whole_slab": [-7.35, -1.57], "upper_half": [-7.35, -1.57]}, "after": {"whole_slab": [-9.18, -3.41], "upper_half": [-9.18, -2.54]}}}, "rise_of_the_vacuum_level_over_the_held_atoms'_potential": {"r²SCAN+rVV10": 1.82, "RPBE": 1.81, "rev-vdW-DF2": 1.7, "HSE06": 1.9}}, "other_structures": {"others_that_r²SCAN+rVV10_relaxed_to_within_0.01_to_0.2_eV_a_cell": 0}, "structure": {"about": "Relaxed in r²SCAN+rVV10, in Cartesian Å, and without its 80 deepest atoms.", "cell": [[10.798, 0.0, 0.0], [0.674, 11.272, 0.0], [0.0, 0.0, 28.0]], "added": ["Cl 4.07 0.60 12.86", "Cl 2.32 7.36 12.86", "Cl 8.93 9.62 12.86", "Cl 10.68 2.86 12.86", "Cl 6.50 5.11 12.86", "H 8.17 4.63 11.81", "H 5.74 0.12 11.81", "H 10.60 9.14 11.81", "H 3.98 6.88 11.81", "H 1.55 2.38 11.81"], "others": ["O 4.63 6.96 11.06", "O 2.21 2.45 11.06", "O 6.39 0.20 11.06", "O 8.82 4.71 11.06", "O 11.25 9.22 11.06", "O 2.37 11.08 10.97", "O 4.13 4.31 10.97", "O 6.56 8.82 10.97", "O 8.31 2.06 10.97", "O 10.74 6.57 10.97", "Al 3.21 0.87 10.85", "Al 5.63 5.38 10.85", "Al 8.06 9.89 10.85", "Al 9.82 3.12 10.85", "Al 1.45 7.63 10.85", "Al 2.42 4.31 10.56", "Al 4.85 8.82 10.56", "Al 6.60 2.05 10.56", "Al 9.03 6.56 10.56", "Al 0.66 11.07 10.56", "O 4.76 1.79 10.06", "O 7.18 6.30 10.06", "O 9.61 10.81 10.06", "O 0.57 4.04 10.06", "O 3.00 8.55 10.06", "O 8.84 8.31 10.02", "O 10.60 1.54 10.02", "O 4.66 10.56 10.02", "O 6.42 3.80 10.02", "O 2.23 6.05 10.02", "Al 2.84 10.28 9.31", "Al 4.60 3.52 9.31", "Al 7.03 8.03 9.31", "Al 8.78 1.26 9.31", "Al 0.41 5.77 9.31", "Al 1.28 2.35 9.24", "Al 3.71 6.86 9.24", "Al 5.46 0.10 9.24", "Al 7.89 4.61 9.24", "Al 10.32 9.12 9.24", "O 7.25 9.95 8.89", "O 9.00 3.19 8.89", "O 2.39 0.93 8.89", "O 4.82 5.44 8.89", "O 0.63 7.70 8.89", "O 6.95 1.32 8.88", "O 2.77 3.58 8.88", "O 5.20 8.09 8.88", "O 9.38 5.83 8.88", "O 1.01 10.34 8.88", "O 3.52 9.99 7.58", "O 5.28 3.22 7.58", "O 7.70 7.73 7.58", "O 9.46 0.97 7.58", "O 1.09 5.48 7.58", "O 4.85 0.54 7.56", "O 7.28 5.05 7.56", "O 9.71 9.56 7.56", "O 0.67 2.80 7.56", "O 3.10 7.30 7.56", "Al 7.90 9.67 7.21", "Al 9.65 2.90 7.21", "Al 3.04 0.65 7.21", "Al 5.47 5.16 7.21", "Al 1.28 7.41 7.21", "Al 2.17 4.02 7.19", "Al 4.60 8.53 7.19", "Al 6.35 1.76 7.19", "Al 8.78 6.27 7.19", "Al 11.21 10.78 7.19"]}, "run_times": ["r²SCAN+rVV10 relaxation of the starting surface in our DFT code, with other functionals' single points (150 atoms): 1,498 s on 16 vCPUs (Intel Xeon).", "r²SCAN+rVV10 relaxations of a gas in our DFT code, with other functionals' single points, 3 runs (2 to 4 atoms): 64 to 800 s each on 8 vCPUs (AMD EPYC).", "relaxations with the treatment undone, on the learned potential PET-MAD-S (1.6): 48 s on 16 vCPUs (AMD EPYC 9755).", "HSE06 single points in our DFT code, from r²SCAN+rVV10's states (150 atoms): 586 s on 32 vCPUs (Intel Xeon).", "basin hopping on the learned potentials PET-MAD-XS and PET-MAD-S (1.6), 2 runs (160 atoms): 5,555 to 6,415 s each on 16 vCPUs (AMD EPYC).", "r²SCAN+rVV10 relaxations of a coverage's candidates in our DFT code, with other functionals' single points (160 atoms): 3,688 s on 16 vCPUs (Intel Xeon).", "relaxations with a learned potential, and not DFT, 2 runs (160 atoms): 1 s each on one shared H100.", "r²SCAN+rVV10 relaxations of the surfaces that products leave behind, in our DFT code, with other functionals' single points (156 atoms): 1,150 s on 16 vCPUs (AMD EPYC).", "HSE06 single points in our DFT code, from r²SCAN+rVV10's states (160 atoms): 79 s on one H100."]}